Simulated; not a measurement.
{"formula": "GeAsSe", "space_group": "Pnna", "property": "point defect", "of": {"defect": "P on Se's site"}, "method": {"name": "HSE06 supercell at one k-point, with the atoms relaxed from where r²SCAN+rVV10 left them after a search in PBEsol, and corrected for its size, with r²SCAN+rVV10's changes of energy in a larger supercell of 96 atoms", "program": "VASP 6.6.1, with our DFT code for the band gap and the permittivities, and pydefect 0.10.1 for the correction", "known_error": "Only two deep acceptors' levels were checked, which were 0.06 and 0.13 eV deeper than measured; those tests had no larger supercell and no relaxation in the hybrid."}, "notes": ["Charges from +1 to −1 were calculated, in a supercell of 48 atoms whose images lie 10.2 Å apart. There, at one mean-value k-point, away from Γ, VASP relaxed eleven defect structures with PBEsol, and then, with r²SCAN+rVV10, the best at each charge that the defect held. A relaxation stops, often at its first step in the second functional, once it is predicted to gain under 4 meV more in the first or 8 meV in the second, and that gain is counted. One that runs out of steps may have up to 50 meV left. The size correction (after Kumagai and Oba) uses a static permittivity of 7.4 to 12.9 by axis.", "Only the nearest neighbours are listed, so longer bonds may be left out.", "The remaining notes are on the crystal's structure and ground state.", "The gap in r²SCAN+rVV10 is typically 20 to 30% too narrow, by our tests."], "caution": "Some of these results are doubtful; see the notes after them.", "structure": {"cell": {"a": 5.085, "b": 10.188, "c": 11.907}, "sites": [["Ge", "4c", 0.25, 0, 0.2343], ["Ge", "4d", 0.7052, 0.25, 0.25], ["As", "8e", 0.0785, 0.5855, 0.8688], ["Se", "8e", 0.0716, 0.6566, 0.39]], "relaxed_in": "r²SCAN+rVV10", "starting_structure": "a measured one from the Crystallography Open Database"}, "values": {"host_band_gap_eV": 2.31, "stable_charges": [1, 0, -1], "transition_levels": [{"charges": "+1/0", "above_valence_band_eV": 0.86, "below_conduction_band_eV": 1.44}, {"charges": "0/-1", "above_valence_band_eV": 1.17, "below_conduction_band_eV": 1.13}], "capture_of_a_carrier": {"charge_before": -1, "captures": "hole", "zero_phonon_line_eV": 1.17, "relaxation_energy_eV": 0.19, "mean_phonon_energy_meV": 29, "huang_rhys_factor": 6.7, "classical_barrier_to_nonradiative_capture_eV": 1.26, "emission_peak_if_radiative_eV": 0.98, "emission_width_at_300_K_eV": 0.25}}, "ground_state": {"method": "r²SCAN+rVV10", "program": "our DFT code", "energy_above_hull_meV_per_atom": 0, "magnetic_order": "none"}, "notes_on_the_results": {"notes": ["VASP then relaxed the perfect cell and three of the defect's structures in HSE06, on the same lattice but without dispersion forces. The perfect cell's atoms moved by up to 0.03 Å, which gained 0.04 eV, and the defect's structures were given the same moves beforehand. The valence-band top is the perfect cell's highest level, moved by r²SCAN's step from its k-point to the true top. The gap of 2.31 eV is HSE06's by our DFT code on r²SCAN's structure, plus the 0.04 eV by which relaxing widened it at the cell's k-point.", "With r²SCAN+rVV10, VASP also relaxed the states that are stable or nearly so in a larger supercell, of 96 atoms whose images lie 14.4 Å apart, and corrected them likewise. That changed their energies by −0.03 eV at +1, 0.00 eV at 0 and +0.05 eV at −1. HSE06 wasn't run in that cell, and its energies at those charges are given the same changes.", "As the Fermi level rises through the gap, the defect's charge goes from +1 to 0, then −1. (+1/0) lies 0.86 eV above the valence-band top and 1.44 eV below the conduction-band bottom. (0/−1) lies 1.17 eV above the valence-band top and 1.13 eV below the conduction-band bottom.", "Counting from the valence-band top, the study from r²SCAN+rVV10's energies, in HSE06's gap of 2.27 eV on r²SCAN's structure, has (+1/0) at 0.58 eV; (0/−1) at 1.06 eV.", "At a charge of −1, it has 2 Ge at 2.26 Å, where Se had 2 Ge at 2.36 Å. At a charge of 0, with one unpaired electron and 61% of the atoms' spin on one P, it has 2 Ge at 2.31 Å, where Se had 2 Ge at 2.36 Å. At a charge of +1, it has 2 Ge at 2.32 Å and 1 Se at 2.35 Å, where Se had 2 Ge at 2.36 Å, and lies 0.8 Å off the site, and one Se atom has moved 0.8 Å towards the defect's site.", "The defect's own relaxation in HSE06 gained 0.02 eV at +1, 0.03 eV at 0 and 0.02 eV at −1.", "At a charge of −1 the defect can capture a hole from the valence-band top, which frees 1.17 eV. The atoms then move, by 2.3 amu^½ Å in mass-weighted distance, and give 0.19 eV to phonons, so the emission peaks at 0.98 eV. Of that relaxation, 0.04 eV is the correction for the cell's size, mostly for the ions' polarisation beyond it. The motion and its forces are only those within the cell. By the forces that set off that motion, the phonons' mean energy is 29 meV, and so the Huang–Rhys factor is 6.7. That makes the band 0.17 eV wide at half its height in the cold, and 0.25 eV at 300 K. The two states' parabolas cross 1.3 eV up, which is the classical barrier to capture without light. Any error in HSE06's gap passes into these energies. Stiff modes rule the phonons' mean energy, so the Huang–Rhys factor is a lower bound. In our one test, HSE06 put the emission of C in GaN 0.6 eV too low.", "At a charge of +1 at least one starting structure didn't settle, or rearranged the whole cell, and is left out."]}, "run_times": {"this_property": ["Our DFT code, r²SCAN single point (24 atoms, 16 k-points): 13 s on 4 vCPUs (AMD EPYC).", "Our DFT code, r²SCAN single point (24 atoms, 72 k-points): 9 s on 16 vCPUs (AMD EPYC).", "Our DFT code, r²SCAN single point with band energies, 3 runs (24 atoms, 16 k-points): from 11 s (bands at 36 k-points) to 13 s (bands at 52 k-points) on 16 vCPUs (AMD EPYC), summing to 36 s.", "Our DFT code, r²SCAN single point with band energies (24 atoms, 32 k-points, bands at 4 k-points): 28 s on 4 vCPUs (AMD EPYC).", "Our DFT code, HSE06 single point with band energies (24 atoms, 20 k-points, bands at 10 k-points): 6.6 min on 32 vCPUs (AMD EPYC).", "Our DFT code, r²SCAN DFPT Γ-point phonons, permittivity and Born charges with their ground state (24 atoms, 36 k-points, further k-points of its own for the field's response): 2.3 min on 16 vCPUs (AMD EPYC).", "pydefect, finite-size charge corrections, 15 runs: 2 to 4 s each on 4 vCPUs, summing to 36 s.", "Its runs, timed or not, include those on the perfect crystal, and the semilocal search for the defect's structures."]}}